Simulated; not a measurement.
{"formula": "C30H28N2O14Zn3", "space_group": "P-1", "property": "band gap under pressure", "method": {"name": "r²SCAN+rVV10, from cells of slightly less and more volume with the shape and atoms relaxed, at 0 K", "program": "dft", "known_error": "In our tests of r²SCAN on nine mostly stiff crystals without moments, the gap's dE/d ln V was on average 1.0 eV from the measured one and its dE/dP 7 meV per GPa, though a soft crystal's error per GPa can be many times that."}, "notes": ["The remaining notes are on the crystal's structure and ground state.", "The gap in r²SCAN+rVV10 is typically 20 to 30% too narrow, by our tests."], "structure": {"cell": {"a": 8.074, "b": 9.762, "c": 11.352, "alpha": 107.94, "beta": 91.18, "gamma": 114.52}, "sites": [["N", "2i", 0.1783, 0.6035, 0.1887], ["H", "2i", 0.0592, 0.4674, 0.3007], ["H", "2i", 0.0961, 0.4621, 0.7963], ["H", "2i", 0.135, 0.3124, 0.9305], ["H", "2i", 0.1666, 0.947, 0.3235], ["H", "2i", 0.1836, 0.4025, 0.5517], ["H", "2i", 0.2149, 0.4121, 0.213], ["H", "2i", 0.2574, 0.9319, 0.5297], ["H", "2i", 0.3021, 0.5909, 0.3474], ["H", "2i", 0.2635, 0.228, 0.374], ["H", "2i", 0.2933, 0.18, 0.1495], ["H", "2i", 0.3642, 0.1927, 0.0294], ["H", "2i", 0.3966, 0.2808, 0.8837], ["H", "2i", 0.44, 0.2831, 0.7332], ["H", "2i", 0.4689, 0.5343, 0.1379], ["Zn", "1a", 0, 0, 0], ["Zn", "2i", 0.3556, 0.9069, 0.8753], ["C", "2i", -0.0033, 0.6884, 0.0901], ["C", "2i", 0.0158, 0.606, 0.1635], ["C", "2i", 0.0518, 0.993, 0.6149], ["C", "2i", 0.0933, 0.9681, 0.4009], ["C", "2i", 0.1056, 0.9818, 0.7374], ["C", "2i", 0.1449, 0.9613, 0.5153], ["C", "2i", 0.1483, 0.7746, 0.0422], ["C", "2i", 0.1899, 0.5128, 0.2678], ["C", "2i", 0.3194, 0.7701, 0.0693], ["C", "2i", 0.3303, 0.6804, 0.1409], ["C", "2i", 0.3217, 0.4442, 0.5289], ["C", "2i", 0.3657, 0.3471, 0.4303], ["C", "2i", 0.4123, 0.7067, 0.7037], ["C", "2i", 0.4565, 0.5983, 0.5989], ["C", "2i", 0.5003, 0.3387, 0.8331], ["O", "2i", 0.0008, 0.9883, 0.8176], ["O", "2i", 0.141, 0.8564, 0.9724], ["O", "2i", 0.2524, 0.9675, 0.7502], ["O", "2i", 0.2638, 0.2013, 0.0749], ["O", "2i", 0.2559, 0.6573, 0.7355], ["O", "2i", 0.4609, 0.8516, 0.0211], ["O", "2i", 0.4633, 0.1502, 0.2399]], "relaxed_in": "r²SCAN+rVV10", "starting_structure": "a measured one from the Crystallography Open Database"}, "values": {"gap_slope_with_pressure_meV_per_GPa": -66.1, "gap_slope_with_log_volume_eV": 1.16, "least_direct_gap_slope_with_log_volume_eV": 1.18, "hydrostatic_bulk_modulus_GPa": 17.5}, "ground_state": {"method": "r²SCAN+rVV10", "program": "dft", "energy_above_hull_meV_per_atom": 156, "band_gap_eV": 2.65, "magnetic_order": "none"}, "notes_on_the_results": {"notes": ["With 2% less and more volume (steps of 0.02 in ln V), and the shape and atoms relaxed, the pressure changes by +0.38 and −0.33 GPa, which is a bulk modulus of 17.5 GPa. Each 1% of volume changes a by 0.10%, b by 0.64% and c by −0.03%, and the angles too.", "The r²SCAN+rVV10 gap changes by −21 meV when squeezed and by +25 meV when stretched, so dE/d ln V is 1.16 eV and dE/dP is −66.1 meV per GPa.", "The least direct gap changes by −21 meV when squeezed and by +26 meV when stretched, so its dE/d ln V is 1.18 eV and its dE/dP is −67.3 meV per GPa."]}, "run_times": {"this_property": ["r²SCAN+rVV10 relaxation in a fixed cell, 11 runs (77 atoms, 60 k-points): from 54 s (5 steps) to 3.8 min (9 steps) on 16 vCPUs, summing to 26 min.", "r²SCAN+rVV10 single point with band energies, 3 runs (77 atoms, 18 k-points): from 23 s (bands at 64 k-points) to 57 s (bands at 65 k-points) on 16 vCPUs, summing to 1.8 min.", "Together these used 7.4 vCPU-hours."]}}